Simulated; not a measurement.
{"formula": "YNi4Pt", "space_group": "F-43m", "property": "electric field gradients and quadrupole couplings", "method": {"name": "r²SCAN", "program": "our DFT code", "known_error": "In our tests on 74 crystals, none a known magnet or with a U, 83 quadrupole couplings lay typically 10% from the measured ones, but small ones can be far off, and in four salts with nearly degenerate d orbitals Fe's Mössbauer splittings were mostly 1.6 to 3 times too large."}, "notes": ["The gradients are for atoms at rest. Vzz is the tensor's principal value of largest size. A coupling is the size of eQVzz/h, for the isotope's tabulated quadrupole moment Q (Stone, IAEA, INDC(NDS)-0833, 2021).", "Spin–orbit coupling is left out, which can move the gradients at and beside Pt. In our tests it moved some heavy elements' by next to nothing, and Bi's in Bi₂Se₃ by over half.", "The gradient at Ni is less sure than the known error says. In our repeats of gradients over 0.3 × 10²¹ V/m² that passed our other checks, our DFT code's and VASP's sizes differed by over a quarter at 17 of 48 sites of Ni and 12 of 44 of Ir, against 4% of all others.", "The gradients are those of the magnetic state, whose order, uneven filling of the orbitals or slight distortion can give a site a gradient or an asymmetry that the structure's symmetry forbids. Where it makes a site's atoms differ, the largest is given. An NQR line leaves out the hyperfine field of that order, which would split it.", "The remaining notes are on the crystal's structure and ground state.", "r²SCAN can give a metal moments that are too large, or that the real one lacks, and can choose the wrong order."], "structure": {"cell": {"a": 6.874}, "sites": [["Y", "4a", 0, 0, 0], ["Ni", "16e", 0.6228, 0.6228, 0.6228], ["Pt", "4c", 0.25, 0.25, 0.25]], "relaxed_in": "r²SCAN", "starting_structure": "a calculated one from the Alexandria database"}, "values": {"sites": {"Y": {"Vzz_1e21_V_per_m2": 0.0}, "Ni": {"Vzz_1e21_V_per_m2": 1.02, "asymmetry": 0.0, "Vzz_axis": "along ⟨111⟩", "isotope": "61Ni", "quadrupole_coupling_size_MHz": 3.98, "highest_NQR_line_MHz": 1.99}, "Pt": {"Vzz_1e21_V_per_m2": 0.0}}}, "ground_state": {"method": "r²SCAN", "program": "our DFT code", "energy_above_hull_meV_per_atom": 99, "magnetic_order": "ferromagnetic"}, "notes_on_the_results": {"notes": ["Among the atoms of Ni, Vzz lies along 4 different directions.", "By Löwdin's projections, Ni's d orbitals hold 8.84 electrons, and dxy + dx²−y² − (dxz + dyz)/2 − dz² is +0.13, with z along the axis of Vzz. These counts move charge from anions to cations, so they compare only between sites with like neighbours, and to about 0.03 electron. A positive imbalance makes Vzz more positive, but uneven p orbitals, which aren't counted, often outweigh it.", "The remaining notes are on the crystal's structure and ground state.", "The crystal lies 99 meV per atom above another structure of this formula, one built by analogy with a form of LaNi₄Pt, in space group Cmmm."]}, "run_times": {"this_property": ["Our DFT code, r²SCAN single point with electric field gradients (6 atoms, 17×17×17 k-mesh, spin-polarised): 54 s on 16 vCPUs (Intel Xeon).", "Our DFT code, r²SCAN single point with electric field gradients (6 atoms, 13×13×13 k-mesh, spin-polarised): 81 s on 4 vCPUs (Intel Xeon).", "Our DFT code, r²SCAN single point (6 atoms, 10×10×10 k-mesh, spin-polarised): 50 s on 4 vCPUs (Intel Xeon).", "Together these used 23 vCPU-minutes."]}}